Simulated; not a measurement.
{"formula": "Cu4AlSi", "space_group": "Cmcm", "property": "orbital make-up of the electronic states", "method": {"name": "r²SCAN, with Löwdin's projections of the states", "program": "our DFT code", "known_error": "In our tests on 61 crystals, our DFT code and VASP agreed within 0.05 eV on a centre and 1 point on a share nine times in ten, but another choice of orbitals often changes a share by 10 to 60% of itself, and typically moves a centre by 0.1 eV, or by 0.3 for an early metal's d and 0.7 for a metal's p."}, "notes": ["Our DFT code projects the states on free atoms' orbitals, made orthogonal by Löwdin's method, and our own script averages over energy, so counts and shares are approximate.", "A shell's centre is the mean energy of the middle 80% of its filled states, over all its element's atoms, and its marks are the means around their 10% and 90% points. Its count includes its share of the bonds, so a formally empty shell has one too.", "Energies are from the Fermi level, and states are counted down to −12 eV, or −17 for Al 3p and Si 3p. A shell may have gaps between its marks, so its centre is a mean and needn't be a level. Weight in a distant band can pull a mark far out, and the centre too.", "Densities of states are of both spins, and are converged to about 5%, except beside narrow peaks and in dips. Those at the Fermi level are averaged over about 0.1 eV, so beside a steep edge they take in its tail.", "The rest of the states lies in shells that aren't named, such as most elements' outer s, or in no orbital, as between the atoms. Most metals' empty p shells aren't projected on, so their neighbours' counts and shares take in part of that weight."], "structure": {"cell": {"a": 3.571, "b": 17.255, "c": 4.961}, "sites": [["Cu", "4a", 0, 0, 0], ["Cu", "4c", 0, 0.4253, 0.25], ["Cu", "8f", 0, 0.1481, 0.0017], ["Al", "4c", 0, 0.2725, 0.25], ["Si", "4c", 0, 0.5778, 0.25]], "relaxed_in": "r²SCAN", "starting_structure": "a calculated one from the Alexandria database"}, "values": {"filled_shells": {"Cu 3d": {"electrons_per_atom": 9.7, "centre_eV": -3.71, "lower_mark_eV": -5.2, "upper_mark_eV": -2.5}, "Al 3p": {"electrons_per_atom": 2.4, "centre_eV": -3.58, "lower_mark_eV": -7.7, "upper_mark_eV": -0.6}, "Si 3p": {"electrons_per_atom": 3.3, "centre_eV": -4.28, "lower_mark_eV": -7.7, "upper_mark_eV": -0.6}}, "states_at_the_fermi_level_per_eV_per_atom": 0.27, "mean_states_per_eV_per_atom_in_ranges_from_the_fermi_level": {"−1.5 to 0 eV": 0.36, "−0.3 to 0 eV": 0.3, "0 to 0.3 eV": 0.26, "0 to 1.5 eV": 0.24}, "shares_at_the_fermi_level_percent": {"Si 3p": 29, "Cu 3d": 23, "Al 3p": 21, "the rest": 27}, "states_at_the_fermi_level_per_eV_per_atom_of_its_element": {"Cu 3d": 0.093, "Al 3p": 0.34, "Si 3p": 0.48}}, "ground_state": {"method": "r²SCAN", "program": "our DFT code", "energy_above_hull_meV_per_atom": 81, "magnetic_order": "none"}, "notes_on_the_results": {"notes": ["Within 1.5 eV of the Fermi level the density of states, per eV and atom and averaged over about 0.1 eV, is highest (0.42) at the lower end of that range. Within 1.5 eV of the Fermi level it is lowest (0.21) at the upper end of that range."]}, "run_times": {"this_property": ["Our DFT code, r²SCAN single point with density of states (12 atoms, 700 k-points, 4,693-point k-mesh for the density of states): 53 s on 16 vCPUs (AMD EPYC)."]}}